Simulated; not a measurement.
{"formula": "GdMnO3", "space_group": "Pnma", "property": "relaxed structure and ground state", "method": {"name": "optB86b-vdW", "program": "VASP 6.6.1", "in_general": "The crystal is relaxed with density functional theory in VASP, a plane-wave PAW code, using optB86b-vdW, a nonlocal van der Waals functional, with spin. DFT starts from a learned potential's guess (PET-MAD or PET-OMat) where that lies near the starting structure, and from the starting structure too where the guess goes far. A few collinear magnetic orders are tried wherever a moment survives, and the relaxation keeps the starting symmetry unless such an order lowers it. All this is at 0 K, for perfectly ordered crystals, without zero-point energy, spin–orbit coupling or a Hubbard U. VASP gives the energies, forces and stresses, and our own optimiser moves the atoms and the cell, with the stress corrected for the finite cutoff.", "caveats": ["This functional's exchange is a GGA's, which makes a magnetic insulator's gap far too narrow, or closes it. In our test rev-vdW-DF2 gave NiCl₂ 1.0 eV, where HSE06 gave 4.2.", "The ground state's runs didn't search the filling of the open d or f shell, so a state of lower energy, perhaps with a gap, may have been missed."]}, "notes": ["This functional's exchange is a GGA's, which makes a magnetic insulator's gap far too narrow, or closes it. In our test rev-vdW-DF2 gave NiCl₂ 1.0 eV, where HSE06 gave 4.2."], "values": {"volume_Å3_per_atom": 11.38, "density_g_per_cm3": 7.6, "formation_energy_eV_per_atom": -2.817, "band_gap_eV": 0.0, "magnetic_order": "ferrimagnetic", "net_spin_moment_μB_per_formula_unit": 3.0, "largest_atomic_spin_moment_μB": 6.77}, "structure": {"cell": {"a": 5.639, "b": 7.596, "c": 5.311}, "sites": [["Gd", "4c", 0.0694, 0.25, 0.4829], ["Mn", "4a", 0, 0, 0], ["O", "4c", 0.4711, 0.25, 0.5989], ["O", "8d", 0.1952, 0.5508, 0.6993]], "relaxed_in": "optB86b-vdW", "starting_structure": "a measured one from the Crystallography Open Database", "before_relaxation": {"space_group": "Pnma", "cell": {"a": 5.866, "b": 7.431, "c": 5.318}, "sites": [["Gd", "4c", 0.0807, 0.25, 0.4834], ["Mn", "4a", 0, 0, 0], ["O", "4c", 0.471, 0.25, 0.603], ["O", "8d", 0.1754, 0.5508, 0.7057]]}}, "measured": ["Measured at an unlisted temperature: a = 5.866 Å, b = 7.431 Å and c = 5.318 Å (Mori et al., Materials Letters 54, 238, 2002; COD 1531806). The relaxed volume is 1.9% smaller. In the measured cell, the relaxed fractional coordinates put every atom within 0.13 Å of its measured place."], "notes_on_the_results": {"notes": ["Relaxed GdMnO₃: space group Pnma, 20 atoms in the primitive cell, 11.38 Å³ per atom, 7.60 g/cm³", "Neighbours: Gd has 8 O at 2.29 to 2.65 Å [1 more O at 3.14 Å]. Mn has 6 O (4 at 1.98 and 2 at 2.06 Å) [MnO₆ octahedron]. O1 has 2 Mn at 1.98 Å (148° apart) and 2 Gd at 2.29 and 2.35 Å. O2 has 2 Mn at 1.98 and 2.06 Å (148° apart) and 3 Gd (1 at 2.34, 1 at 2.51 and 1 at 2.65 Å). The shortest Gd–Mn distance is 3.08 Å, Gd–Gd 3.75 Å and Mn–Mn 3.80 Å.", "Formation energy: −2.817 eV per atom, from hcp Gd (space group P6_3/mmc, antiferromagnetic in optB86b-vdW, unlike the real metal), antiferromagnetic γ-Mn (space group I4/mmm, not its usual form) and O₂ molecules.", "Magnetism: ferrimagnetic, with a net moment of 3.00 μB per formula unit (μ₀M = 0.615 T). Spins are opposed in all of the Gd–Mn pairs at 3.08 Å and in all at 3.22 Å. The pairs of Mn spins that O bridges at over 140° are Mn–O–Mn at 3.80 Å (148°) and 3.87 Å (148°). The moments within atomic spheres, whose radii are about 0.4 of each atom's shortest bond and so grow with it, are Gd 6.77, Mn −3.24, O1 −0.06, O2 −0.06 μB.", "This is the lowest state found from 42 collinear starts. On the structure relaxed from parallel spins, rougher runs with fewer k-points give the states these energies in meV per Gd or Mn atom, by the share of pairs that are opposed: this order (none of Mn–Mn at 3.81 Å, none at 3.87 Å, none of Gd–Gd at 3.75 Å, none at 3.89 Å and all of Gd–Mn at 3.10 Å), −28; none of Mn–Mn at 3.81 Å, none at 3.87 Å, half of Gd–Gd at 3.75 Å, half at 3.89 Å and 3/4 of Gd–Mn at 3.10 Å, −22; none of Mn–Mn at 3.81 Å, none at 3.87 Å, all of Gd–Gd at 3.75 Å, all at 3.89 Å and half of Gd–Mn at 3.10 Å, −15.5; parallel, 0; all of Mn–Mn at 3.81 Å, all at 3.87 Å, all of Gd–Gd at 3.75 Å, all at 3.89 Å and half of Gd–Mn at 3.10 Å, +65. With each relaxed and with the full k-points, this state lies 29 meV per Gd or Mn atom below parallel spins. The list leaves out further states, from −15.1 up.", "Band gap (optB86b-vdW): none, as the valence and conduction bands overlap, by at least 0.18 eV. The density of states at the Fermi level, averaged over about 0.1 eV, is 0.13 per eV per atom. Its spin polarisation is 99%, in favour of the minority spin. It is a half-metal: the majority spin has a gap of 2.75 eV, with the Fermi level 2.62 eV above the gap's lower edge."]}, "run_times": {"this_calculation": ["VASP, optB86b-vdW single point, 46 runs (spin-polarised): from 4.0 min (20 atoms, 72 k-points, light settings) to 80 min (40 atoms, 32 k-points, light settings) on 32 vCPUs, summing to 15 h.", "The learned potential PET-OMat, finite-difference Hessian to precondition DFT's relaxation, 4 runs (20 atoms): 6 to 11 s each on 4 vCPUs, summing to 36 s.", "VASP, optB86b-vdW relaxation, 4 runs (20 atoms, spin-polarised): from 21 min (200 k-points, 4 steps) to 37 min (200 k-points, 5 steps) on 32 vCPUs, summing to 2.1 h.", "VASP, optB86b-vdW single point with band energies (20 atoms, 200 k-points, bands at 589 k-points, spin-polarised): 85 min on 32 vCPUs (AMD EPYC).", "Together these used 597 vCPU-hours."]}}